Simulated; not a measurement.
{"step": "CH3CO* → CH3* + CO*", "face": "Ru(10-11)", "about": "Part of a network of reactions for the thermal atomic layer deposition of Ru on itself. The slab was cut from the crystal at rev-vdW-DF2's lattice (a = 2.711, c = 4.276 Å), and is 6.5 Å thick, with its lowest 50% of atoms held. In rev-vdW-DF2 its surface energy is 10% above that of the lowest face that was tried, (0001). In rev-vdW-DF2's tests of this slab with Cl, CO and an adatom, a finer k-mesh than the energies' moved an energy of adsorption by up to 0.02 eV (1.0%), a wider cell (where the site was the same) by 0.008 eV (0.4%), and more held layers by 0.09 eV (4.8%), where the percentages are of those energies' mean size.", "method": "Plane-wave PAW DFT in our DFT code. rev-vdW-DF2 made the structures and vibrations, from starts that learned potentials proposed, and r²SCAN+rVV10, optB88-vdW and RPBE are single points on those structures. optB88-vdW is close kin to rev-vdW-DF2, so their agreement shows little, and RPBE has no dispersion, so it binds large fragments too weakly. A star marks what is adsorbed. Each fragment is alone in its cell on a clean face, where a film that grows is crowded and rough. Energies are electronic, with no zero-point energy unless they say so. The slab is Ru56, with its lowest 28 atoms held, in a cell of 0.93 nm² by 22.5 Å, with a dipole correction. Its k-mesh is 2×2 shifted for structures and 3×3 for energies, which are extrapolated from a Gaussian smearing of 0.2 eV. Each energy had a search for lower electronic states. rev-vdW-DF2's also tested for a magnet, and the other methods have spin only where it found one. Wavenumbers are with the slab held still, so by the reduced mass the stretch of a bond to one of its atoms is too low, by up to about half where that atom is much the lighter. Reactants and products are each at their lowest found, and apart, from runs that aren't among those timed here. Atoms count as bonded within 1.22 times the sum of their covalent radii plus 0.1 Å, and hollows of different stacking aren't told apart.", "search": "The learned potential PET-MAD began 18 scans and 40 guesses with the bonds half made, and refined the lowest, which it also tried at 24 other places. Another learned potential climbed from 32 copies of the lowest tops. DFT tried 3 of the lowest paths, and a lower one may exist. Moves between sites and conformers are taken to be faster than the step. One calculator jumped between all these structures, which is the likely cause of any warning on its trajectory's energy.", "known_errors": ["Against 15 barriers of small molecules on Ru, Rh, Ir and NiAl, derived from measurements (three are those of functionals that match molecular beams, one of them RPBE), the mean absolute error was 0.41 eV (46% of the mean size) in rev-vdW-DF2, 0.50 (55%) in r²SCAN+rVV10, 0.35 (39%) in optB88-vdW and 0.16 (18%) in RPBE. On average rev-vdW-DF2 put the 7 from the gas 0.56 eV (77%) too low, the 5 splittings on the surface 0.29 eV (31%) too low and the 3 recombinations 0.28 eV (22%) too high. In rev-vdW-DF2, 29 differences between them of over 0.2 eV (0.87 on average) were 58% off, and 86% had the right sign. So rev-vdW-DF2 missed our pass mark (0.2 eV and 25%, with differences under 50% off and 85% right in sign). RPBE met it. Trends between faces are barely tested. No measured case had a halogen, a precursor or a large ligand, or was on Mo or a silicide.", "A random 162 steps were searched again on PET-MAD alone, about three times as hard and from another seed. In rev-vdW-DF2 its top was over 0.1 eV lower (about 14% of a typical barrier) in 24, and that much higher in 11. Only 10 of the lower ones were converged saddles that lead to the products, and those were at most 0.5 eV lower.", "As a test of the program alone, VASP made r²SCAN+rVV10 single points on the same structures for 1099 steps of smaller fragments without spin. Its barriers differed from our DFT code's by a mean 0.004 eV (0.6% of their mean size), and by at most 0.03."], "outcome": "The top is a saddle that was converged on DFT's forces, with a negative curvature along its mode. DFT relaxations from its two sides gave the structures before and after it. Those could stop at 0.05 eV/Å, so either may be a shelf and no true minimum.", "top_above_the_reactants_eV": {"rev-vdW-DF2": 1.04, "r²SCAN+rVV10": 1.02, "optB88-vdW": 1.09, "RPBE": 1.06, "range": "0.07 eV, 7% of their mean size (0.07 eV without RPBE)"}, "reaction_energy_eV": {"rev-vdW-DF2": -0.52, "r²SCAN+rVV10": -0.6, "optB88-vdW": -0.39, "RPBE": -0.51, "range": "0.21 eV, 42% of their mean size (0.21 eV without RPBE)", "signs": "agree"}, "rates": {"about": "By transition-state theory, at kT/h over the highest in free energy of the top and the two sides, with no tunnelling, diffusion or count of equivalent paths. Where two fragments meet, a constant is per site, and is to be multiplied by both coverages. The adsorbate's atoms vibrate harmonically on a rigid slab, with imaginary modes and those under 50 cm⁻¹ raised to that, which understates the entropy of what is loosely bound.", "°C": [200, 300, 400], "forward": {"rev-vdW-DF2_zero_point_change_to_the_top_eV": -0.09, "rev-vdW-DF2_prefactor_over_the_top_at_300_°C_per_s": "1.3e+13", "log10_rate_constant_per_s": {"rev-vdW-DF2": [2.8, 4.7, 6.0], "r²SCAN+rVV10": [3.1, 4.9, 6.2], "optB88-vdW": [2.4, 4.3, 5.7], "RPBE": [2.6, 4.5, 5.9], "range": [0.7, 0.6, 0.5], "range_without_RPBE": [0.7, 0.6, 0.5]}}, "backward": {"rev-vdW-DF2_zero_point_change_to_the_top_eV": 0.07, "rev-vdW-DF2_prefactor_over_the_top_at_300_°C_per_s": "3.3e+12", "log10_rate_constant_per_s": {"rev-vdW-DF2": [-4.8, -1.8, 0.3], "r²SCAN+rVV10": [-5.5, -2.4, -0.2], "optB88-vdW": [-3.9, -1.1, 0.9], "RPBE": [-4.9, -1.9, 0.2], "range": [1.6, 1.3, 1.1], "range_without_RPBE": [1.6, 1.3, 1.1]}}}, "in_rev-vdW-DF2": {"apart": {"CH3CO*": "C to 2 Ru; O to 2 Ru", "CH3*": "C to 3 Ru", "CO*": "C to 4 Ru"}, "along_the_path": {"before": {"eV_against_the_top_on_the_structures_mesh": -1.04, "parting_C1–C5_Å": 1.51, "bonded": "C to 2 Ru; O to 2 Ru"}, "top": {"eV_against_the_top_on_the_structures_mesh": 0.0, "parting_C1–C5_Å": 2.03, "bonded": "C to 1 Ru; C to 4 Ru; O to 2 Ru"}, "after": {"eV_against_the_top_on_the_structures_mesh": -1.27, "parting_C1–C5_Å": 3.46, "bonded": "C to 3 Ru; C to 4 Ru"}}, "at_the_top": {"bonds_to_the_slab_Å": {"C1–Ru(s)": [2.3], "C5–Ru(s)": [1.96, 2.05, 2.51, 2.54], "O6–Ru(s)": [2.21, 2.25]}, "own_bonds_Å": {"C1–H2": 1.1, "C1–H3": 1.1, "C1–H4": 1.09, "C5–O6": 1.3}, "bader_charge_e": -0.73, "bader_charges_e": {"C1": -0.18, "H2": 0.04, "H3": 0.05, "H4": 0.04, "C5": 0.38, "O6": -1.06}, "work_function_eV": {"clean": 5.2, "with_it": 4.93}, "d_band_centre_of_the_bonded_atoms_when_clean_eV": -1.38, "largest_move_of_a_slab_atom_Å": 0.13, "wavenumbers_cm-1": "417i 118 154 197 259 301 351 397 466 721 761 1133 1217 1365 1389 2938 3029 3085", "structure_Å": "C1 0.00 0.00 2.40; H2 -0.46 -1.00 2.40; H3 0.95 -0.07 2.95; H4 -0.66 0.77 2.81; C5 1.11 1.04 1.06; O6 1.19 2.24 1.56; Ru(s) -0.25 0.00 0.11; Ru(s) 2.40 0.07 -0.21; Ru(s) 2.39 2.79 -0.26; Ru(s) -0.34 2.83 0.07"}}, "run_times": ["a search for a fragment's poses with the learned potential PET-MAD (62 atoms): 437 s on 16 vCPUs (Intel Xeon).", "a search for a step's saddles with the learned potential PET-MAD (62 atoms): 891 s on 16 vCPUs (AMD EPYC).", "rev-vdW-DF2 search for a saddle and its ends in our DFT code, with the learned potential PET-MAD choosing the steps (62 atoms): 857 s on 16 vCPUs (AMD EPYC).", "rev-vdW-DF2 relaxation of a slab in our DFT code (56 atoms): 27 s on 16 vCPUs (AMD EPYC).", "rev-vdW-DF2 single point on a slab in our DFT code, with a search for lower electronic states, 3 runs (56 to 62 atoms): 19 to 424 s each on 16 vCPUs (AMD EPYC, Intel Xeon).", "r²SCAN+rVV10 single point on a slab in our DFT code, with a search for lower electronic states, 2 runs (56 to 62 atoms): 120 to 134 s each on 16 vCPUs (AMD EPYC).", "optB88-vdW single point on a slab in our DFT code, with a search for lower electronic states, 2 runs (56 to 62 atoms): 45 to 53 s each on 16 vCPUs (AMD EPYC, Intel Xeon).", "RPBE single point on a slab in our DFT code, with a search for lower electronic states, 2 runs (56 to 62 atoms): 42 to 65 s each on 16 vCPUs (Intel Xeon).", "searches for saddles and their ends with a learned potential, and not DFT (62 atoms): 13 s on one shared H100.", "rev-vdW-DF2 force constants of an adsorbate by finite differences in our DFT code (62 atoms): 947 s on 16 vCPUs (Intel Xeon)."]}